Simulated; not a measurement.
{"formula": "CdPtCl6", "space_group": "P-31c", "property": "lattice thermal conductivity", "of": {"temperature_K": 300}, "method": {"name": "the phonons' Boltzmann equation with three-phonon, four-phonon and isotope scattering, and wave-like tunnelling between branches, on forces from r²SCAN+rVV10", "program": "The DFT code, phono3py 4.13 and FourPhonon 1.3, with our own scripts for the force constants", "known_error": "In our test of r²SCAN+rVV10 near 300 K on 14 crystals of layers or chains, and none of molecules, it was typically a factor of 1.4 from the measured value, and mostly too high."}, "notes": ["The crystal is taken as perfectly ordered, and any mixing of its elements on one kind of site, as in a solid solution, would usually lower the conductivity, and greatly if their masses differ widely.", "The conductivity is a mean over directions, for the perfect lattice as it is at 0 K, whether or not that survives to this temperature.", "The force constants were fitted to the forces in 84 randomly displaced supercells, with Born charges found by perturbation theory with r²SCAN.", "Across weak bonds the value is the least sure: in three layered crystals, other random supercells moved it by 11 to 24%, and the ratio of the best direction to the worst by up to 37%.", "The strongest bonds set the cubic forces' share, which says little of a loosely held atom.", "The carriers' medians are weighted by the heat that each mode carries, and that of the free path needn't be the product of the other two. These medians follow whichever modes still carry the heat, so more scattering can raise them.", "The carriers' speed along a direction is only its part that way, and the figures that name no direction are of the mean.", "Branches are counted from the lowest at each wavevector.", "The phonons' mesh has 405 wavevectors, and a listed mode's share of the heat is that of all its equivalent wavevectors together. The modes nearest Γ also stand for the longer waves that the mesh misses, so their shares, and those of the lowest frequencies, depend on the mesh. The four-phonon rates are sampled at random, so the lifetime and share of a mode that is scattered mostly that way can be far off.", "Tunnelling between branches is in the conductivity, and is left out of the shares of the heat and of the medians.", "Wavevectors q are in the reciprocal axes of the conventional cell.", "The values leave out spin–orbit coupling.", "The remaining notes are on the crystal's structure and ground state.", "In our tests on compounds of Rh, Ir, Pd, Pt or Au with oxygen or a halogen, the gap in r²SCAN+rVV10 was typically 30 to 50% narrower than HSE06's, which may itself be too wide."], "caution": "Some of these results are doubtful; see the notes after them.", "structure": {"cell": {"a": 6.354, "c": 11.331}, "sites": [["Cd", "2a", 0, 0, 0.25], ["Pt", "2c", "1/3", "2/3", 0.25], ["Cl", "12i", 0.0357, 0.3687, 0.1295]], "relaxed_in": "r²SCAN+rVV10", "starting_structure": "a guess, made by putting other elements into another crystal's structure, and relaxing or resizing it with learned potentials"}, "values": {"conductivity_W_per_m_K": 1.4, "conductivity_by_axis_W_per_m_K": {"a": 1.8, "b": 1.8, "c": 0.63}, "isotopically_pure_conductivity_W_per_m_K": 1.4, "conductivity_in_100_nm_grains_W_per_m_K": 1.1, "conductivity_by_axis_within_one_100_nm_grain_W_per_m_K": {"a": 1.3, "b": 1.3, "c": 0.49}, "frequency_below_which_heat_is_carried_in_100_nm_grains_cm-1": {"50%": 32, "90%": 69}, "percent_of_heat_by_the_lowest_three_branches_in_100_nm_grains": 54, "lattice_thermal_diffusivity_mm2_per_s": 0.92, "isochoric_heat_capacity_MJ_per_m3_K": 1.54, "heat_carriers": {"median_free_path_nm": 25, "median_speed_km_per_s": 1.5, "median_lifetime_ps": 14, "percent_of_heat_capacity_that_carries_half_the_heat": 1.1}, "heat_carriers_along_the_best_direction": {"median_speed_km_per_s": 1.2, "median_lifetime_ps": 14, "percent_of_heat_capacity_that_carries_half_the_heat": 0.68}, "heat_carriers_along_the_worst_direction": {"median_speed_km_per_s": 1.0, "median_lifetime_ps": 17, "percent_of_heat_capacity_that_carries_half_the_heat": 0.46}, "frequency_below_which_heat_is_carried_cm-1": {"50%": 27, "90%": 60}, "percent_of_heat_by_frequency_cm-1": {"0 to 20": 21, "20 to 40": 54, "40 to 60": 15, "60 to 80": 3, "80 to 100": 2, "100 to 120": 3, "over 120": 2}, "percent_of_heat_by_branch": {"1": 17, "2": 20, "3": 25, "4": 10, "5": 11, "6": 4, "7 to 48": 13}, "modes_that_carry_the_most_heat": [{"branch": 3, "at": "q = (1/9, 0, 0)", "equivalent_wavevectors": 6, "frequency_cm-1": 21, "speed_km_per_s": 3.1, "lifetime_ps": 60, "percent_of_heat": 12.6}, {"branch": 1, "at": "q = (1/9, 0, 1/5)", "equivalent_wavevectors": 12, "frequency_cm-1": 12, "speed_km_per_s": 1.5, "lifetime_ps": 43, "percent_of_heat": 3.7}, {"branch": 2, "at": "q = (1/9, 0, 0)", "equivalent_wavevectors": 6, "frequency_cm-1": 11, "speed_km_per_s": 1.6, "lifetime_ps": 66, "percent_of_heat": 3.6}, {"branch": 2, "at": "q = (1/9, 0, 1/5)", "equivalent_wavevectors": 12, "frequency_cm-1": 14, "speed_km_per_s": 1.6, "lifetime_ps": 37, "percent_of_heat": 3.3}, {"branch": 3, "at": "q = (1/9, 0, 1/5)", "equivalent_wavevectors": 12, "frequency_cm-1": 23, "speed_km_per_s": 2.2, "lifetime_ps": 17, "percent_of_heat": 3.1}, {"branch": 5, "at": "q = (2/9, 0, 1/5)", "equivalent_wavevectors": 12, "frequency_cm-1": 42, "speed_km_per_s": 2.6, "lifetime_ps": 14, "percent_of_heat": 2.8}, {"branch": 4, "at": "q = (1/9, 1/9, 0)", "equivalent_wavevectors": 6, "frequency_cm-1": 35, "speed_km_per_s": 2.5, "lifetime_ps": 18, "percent_of_heat": 1.8}, {"branch": 2, "at": "q = (1/9, 1/9, 0)", "equivalent_wavevectors": 6, "frequency_cm-1": 19, "speed_km_per_s": 1.6, "lifetime_ps": 40, "percent_of_heat": 1.6}], "heat_capacity_weighted_anharmonic_linewidth_percent_of_frequency": 2.4, "cubic_forces_at_classical_thermal_displacements_percent_of_harmonic": 17, "four_phonon_percent_of_heat_carrying_phonons_scattering": 24, "tunnelling_percent_of_conductivity": 7}, "ground_state": {"method": "r²SCAN+rVV10", "program": "dft", "energy_above_hull_meV_per_atom": 0, "magnetic_order": "none"}, "notes_on_the_results": {"notes": ["The conductivity would be 36% higher without four-phonon scattering, and 4% lower in the relaxation-time approximation.", "Our own correction for the longest sound waves, which phono3py's mesh samples poorly, gives 13% of the conductivity.", "The grains' walls are taken to scatter every phonon. The conductivity in grains includes 0.10 W/(m K) of tunnelling, which was calculated again with the walls' scattering added to the modes' widths. The values by axis within one grain include tunnelling.", "Tunnelling isn't calculated again for the mean values without four-phonon scattering and with one isotope of each element, but is held at 0.10 W/(m K).", "By the fitted force constants, the lowest optical mode at Γ is 24 cm⁻¹, moving the atoms mostly perpendicular to c, with 39% of its kinetic energy on Cl, 38% on Pt and 22% on Cd; and the lowest mode of the waves that double the cell, at A, is 16 cm⁻¹, moving the atoms mostly perpendicular to c, with 40% of its kinetic energy on Cl, 38% on Pt and 22% on Cd. Under 40 cm⁻¹ the fit can be off by tens of cm⁻¹, and can hide a weak instability. A mode can be low because its atoms are heavy, so these shares needn't show which atom is held most loosely.", "A separate calculation of its harmonic spectrum, by frozen waves, found no imaginary mode at its own wavevectors."]}, "run_times": {"this_property": ["Drawing of randomly displaced supercells: 1 s on 4 vCPUs (AMD EPYC).", "r²SCAN+rVV10 single point, 84 runs: from 5 s (48 atoms, 4 k-points) to 33 s (80 atoms, 4 k-points) on 16 vCPUs, summing to 14 min.", "r²SCAN+rVV10 single point, 4 runs: from 17 s (64 atoms, 1 k-point) to 26 s (48 atoms, 2 k-points) on 4 vCPUs (Intel Xeon), summing to 89 s.", "r²SCAN DFPT permittivity and Born charges with their ground state (16 atoms, 48 k-points, further k-points of its own for the field's response): 11 s on 16 vCPUs (AMD EPYC).", "phono3py and FourPhonon, phonon Boltzmann transport with three-phonon scattering and randomly sampled four-phonon processes, after a fit of force constants to given forces (16 atoms, 405 three-phonon q-points): 2.7 min on 16 vCPUs (Intel Xeon).", "Together these used 4.5 vCPU-hours."]}}